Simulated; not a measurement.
{"formula": "Sc3TlC", "space_group": "Pm-3m", "property": "electron–phonon coupling and superconductivity", "method": {"name": "An attempt at harmonic phonons and their coupling to the electrons by linear response in PBEsol, with spin–orbit coupling, and then at the isotropic Eliashberg equations, with an assumed μ* of 0.13, the conventional value (arXiv:cond-mat/9604124), which we take at the phonons' root mean square energy", "program": "dft"}, "notes": ["The second relaxation has no spin–orbit coupling.", "It's in PBEsol since we don't run r²SCAN's linear response with spin–orbit coupling."], "caution": "Some of these results are doubtful; see the notes after them.", "structure": {"cell": {"a": 4.536}, "sites": [["Sc", "3c", 0, 0.5, 0.5], ["Tl", "1a", 0, 0, 0], ["C", "1b", 0.5, 0.5, 0.5]], "relaxed_in": "r²SCAN", "starting_structure": "a calculated one from the Materials Project"}, "values": {"electron_phonon_coupling_lambda": null, "superconducting_temperature_K": null}, "ground_state": {"method": "r²SCAN", "program": "dft", "energy_above_hull_meV_per_atom": 0, "magnetic_order": "none"}, "notes_on_the_results": {"notes": ["No value is given. It is a semimetal or a poor metal, with a plasma energy of 0.3 eV in PBEsol, whose few carriers depend too much on the functional and the mesh.", "The run's numbers follow all the same. They may be far off.", "The DFT code relaxed the crystal again in PBEsol, where its volume is 2.4% smaller. Linear response gave its harmonic phonons and their coupling to the electrons, with spin–orbit coupling, on a mesh that stands for a supercell 13 Å wide. The electrons' smearing of 0.4 eV, with which the phonons were calculated, can hide a weak charge-density wave. For the sums over the Fermi surface, the phonons and their coupling were interpolated onto a much denser mesh.", "Coupling: λ = 0.01, with 0.05 states per eV per atom at PBEsol's Fermi level. The phonons that couple have a logarithmic mean of 18.4 meV and a root mean square of 33.7 meV, so λ⟨ω²⟩ = 10 meV². That product goes inversely as the mass of the atoms that move, so it weighs light atoms most, and compares the strength of scattering only between crystals of like masses. The highest phonon is 69.5 meV.", "Phonons under 16.0 meV give half of λ. By wavevector, the 1% of the zone that couples most strongly gives half. The three lowest of the 15 branches give 17%. By the atoms that move, Sc gives 0.00, Tl gives 0.00 and C gives 0.00.", "Transition: the isotropic Eliashberg equations give none down to 0.1 K with an assumed repulsion of μ* = 0.13, or even 0.10.", "The coupling makes the electrons 1 + λ = 1.01 times as heavy, and with that their heat capacity over the temperature is γ = 0.63 mJ/(mol K²) per formula unit. The bands alone give a plasma energy of E = 0.3 eV and a Fermi speed of v = 0.10 × 10⁶ m/s, in the mean over directions. With no isotropic transition, no gap, penetration depth or coherence length is given.", "With an eighth of the points on the mesh for the Fermi surface, λ comes out 8% lower. The density of states on the mesh for the Fermi surface is 13% above the converged one, so λ is probably about as much too high. The figure that is given for the states at the Fermi level is the converged one, and not the mesh's. The phonons' own mesh wasn't refined. The phonons were calculated directly at none of the wavevectors that would double the primitive cell, so an instability there could be missed.", "The remaining notes are on the crystal's structure and ground state.", "The ground state's bands, in r²SCAN, touch or overlap only slightly, and that functional can close a real gap."], "on_the_method": {"known_error": "In our tests on 11 heavy superconductors it gave 0.4 to 3.4 times the measured transition temperatures, and typically 0.8 times. Those runs had passed the checks that this one failed."}}, "run_times": {"this_property": ["PBEsol single point, 2 runs (5 atoms): 3 s (11×11×11 k-mesh) and 6 s (5×5×5 k-mesh) on 4 vCPUs.", "PBEsol relaxation (5 atoms, 500 k-points, 4 steps): 4 s on 4 vCPUs (AMD EPYC).", "PBEsol+SOC DFPT electron–phonon coupling with its ground state, Boltzmann resistivity and Eliashberg equations (5 atoms, 9×9×9 k-mesh, 3×3×3 q-mesh, 22×22×22 fine k- and q-mesh): 8.5 min on 60 vCPUs (AMD EPYC).", "Together these used 8.5 vCPU-hours."]}}